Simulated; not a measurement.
{"formula": "FrFe(SeO4)2", "space_group": "R-3", "property": "magnetic ground state among collinear orders", "method": {"name": "r²SCAN+U (U = 2.5 eV on Fe)", "program": "dft", "known_error": "On oxides and halides with a U in our tests, it told rightly whether a magnet has a net moment or is an antiferromagnet in 158 of 184, missed measured ordered moments by 0.3 μB on average, and gave an order to 10 of 11 that really have none."}, "notes": ["The moments are spins alone, and a site's is that within a sphere whose radius is about 0.4 of its atom's shortest bond.", "A label such as O2 counts that element's sites, in the structure's order.", "The values with spin–orbit coupling rest on a further run, with no atom moved and the spins started along c. All the others leave it out.", "Rough estimates, from structures that learned potentials relaxed, put some other structures of this formula higher, and DFT didn't calculate them.", "Nearly all the compounds of Fr from which the hull is built are copies of like elements' compounds, so a missing competing phase is likelier than usual.", "In our tests on oxides, the gap in r²SCAN with a U missed measured ones by 0.5 eV on average, and was about as often too wide as too narrow.", "The nearest spins form triangles, whose three spins can't all be opposed. So a non-collinear order, which this search leaves out, may be lower."], "caution": "Some of these results are doubtful; see the notes after them.", "values": {"magnetic_order": "antiferromagnetic", "kind_of_order_is_decided_in_this_method": false, "net_moment_μB_per_formula_unit": 0.0, "site_moments_μB": {"Fe": [4.06, -4.06], "O2": [0.06, -0.06]}, "with_spin_orbit": {"sizes_of_spin_moments_μB": {"Fe": 4.06}}, "without_it_on_the_same_k_points": {"sizes_of_spin_moments_μB": {"Fe": 4.06}}, "list_of_orders": [{"order": "the ground state's order (spins opposed in 2/3 of the Fe–Fe pairs at 5.06 Å and 1/3 at 9.73 Å)", "energy_meV_per_magnetic_atom": -0.4}, {"order": "spins opposed in 2/3 of the Fe–Fe pairs at 5.06 Å and 2/3 at 9.73 Å", "energy_meV_per_magnetic_atom": -0.4}, {"order": "spins opposed in none of the Fe–Fe pairs at 5.06 Å and all at 9.73 Å", "energy_meV_per_magnetic_atom": 0.0}, {"order": "parallel spins", "energy_meV_per_magnetic_atom": 0}]}, "structure": {"cell": {"a": 5.056, "c": 27.849}, "sites": [["Fr", "3a", 0, 0, 0], ["Fe", "3b", 0, 0, 0.5], ["Se", "6c", 0, 0, 0.2281], ["O", "6c", 0, 0, 0.2863], ["O", "18f", 0.0076, 0.3751, 0.8757]], "relaxed_in": "r²SCAN+U (U = 2.5 eV on Fe)", "starting_structure": "a guess, made by putting other elements into another crystal's structure, with its cell estimated from like compounds, by learned potentials and a fit to DFT's volumes"}, "ground_state": {"method": "r²SCAN+U", "program": "dft", "energy_above_hull_meV_per_atom": 0}, "notes_on_the_results": {"notes": ["By their coarse meshes of k-points, the list's energies can be several meV off.", "The lowest orders that were compared lie within 1 meV per magnetic atom of each other, so in this method the crystal would order only below about 10 K, if at all, unless other pairs of spins couple more strongly.", "The magnetic order is undecided, since the lowest states are too close to rank with confidence. One of them has a net moment of 5.0 μB per formula unit, and the values are for another. Spins are opposed in 2/3 of the Fe–Fe pairs at 5.06 Å. The spins form alternating (101) layers, 4.3 Å apart.", "This is the lowest state found from five collinear starts. The list's distances and energies, per Fe, are from rougher runs with fewer k-points, on the structure relaxed from parallel spins. With the full k-points, and relaxed only where that promised a gain, this state lies 0.4 meV per Fe below parallel spins. Relaxing this order promised next to no gain, so its structure is the one to which the parallel start relaxed. The gap depends on the order: in r²SCAN+U and on the same k-points, another state, with a net moment of 5.0 μB per formula unit, has a gap that is 0.10 eV narrower. The list leaves out the state without moments, which lies at +2999."]}}